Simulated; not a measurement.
{"material": "amorphous SiO₂/largely crystalline HfO₂ with an oxide layer of 75% Nb and 25% Mo", "family": "dipole layers between amorphous silica and largely crystalline hafnia", "design": {"dopant": "Mo", "codopant": "Nb", "share": 75}, "added_cations_1e14_per_cm2": {"Mo": 1.81, "Nb": 5.44}, "method": "Learned potentials made this structure. NEP89 quenched the two films, and PET-MAD relaxed them, and then, with every mass set to 25 u, melted the middle of the stack at 5000 K, held it at 3200 K for 4.5 ps, cooled it to 1400 K in 9 ps and then to 100 K, and relaxed it. r²SCAN at 500 eV (PAW, Γ point, dipole correction) then relaxed it for up to 12 steps, towards 0.12 eV/Å. Atoms tagged 0 stayed where the potentials put them, and those tagged 2 moved as one body. The undoped stacks' and crystalline oxides' values were calculated beforehand in the DFT code, with the same PAW files. A threshold shift is the vacuum step of a blank, which is the same stack with a layer of HfO₂, less this stack's.", "check_against_measurements": "This method missed its check: for six elements, differences between mean shifts were 0.32 V off, where 0.25 was allowed and predicting no change gives 0.44. That supports a large change's direction, and not its size. The other quantities are unchecked. No measured shift was compared for Mo. No measured shift was compared for Nb.", "limits": "There is no silicon channel, gate metal or fixed charge, and the layer was put at the interface by hand. The potentials have no explicit long-range electrostatics. PET-MAD's energies favour large dipoles more than r²SCAN's do, so it probably exaggerates differences between layers. The slab's free faces can set its gap. The melt's height is fixed by an assumed volume for each oxide, which the added thickness mostly repeats.", "note": "This is one small glass. Its step scatters from glass to glass by 0.6 to 1.2 V, depending on the layer, so only the mean of many is a prediction. A state's shares are as the DFT code divides it among the atoms, and another division would give other shares.", "zero_of_the_shifts": "The blank only adds HfO₂ to HfO₂, which should shift nothing, yet its vacuum step lies 0.26 ± 0.05 V from that of the stack with no layer, for an unknown cause. So the zero of these shifts is unsure by about that much, and those from the blank were mostly more negative than the measured ones. This layer's mean shift is negative from the blank and positive from the stack with no layer, so the calculation doesn't show which way it moves a threshold.", "threshold_shift_of_all_cells_V": {"mean": -0.178, "standard_error": 0.065, "cells": 124, "mean_from_the_stack_with_no_layer": 0.084}, "r2SCAN": {"vacuum_step_hafnia_less_silica_eV": -1.191, "slab_gap_eV": 2.455, "highest_filled_state_shares": {"Si": 0.0, "O": 0.93, "Hf": 0.07, "Nb": 0.0, "Mo": 0.0}, "lowest_empty_state_shares": {"Si": 0.0, "O": 0.39, "Hf": 0.04, "Nb": 0.07, "Mo": 0.5}, "threshold_shift_V": -0.337, "largest_force_left_eV_per_angstrom": 0.094, "dopants": {"Mo": {"effective_coordination_number": 4.06, "oxygen_bond_angstrom": 1.784, "share_of_its_oxygens_on_Si": 0.0, "share_of_its_oxygens_on_Hf": 0.67}, "Nb": {"effective_coordination_number": 4.13, "oxygen_bond_angstrom": 1.887, "share_of_its_oxygens_on_Si": 0.18, "share_of_its_oxygens_on_Hf": 0.5}}, "Si_O_Si_bridges": 45, "oxygens_on_one_Si": 6, "O_O_bonds": 0}, "structure_from_the_learned_potentials": {"cell_angstrom": [10.5, 10.5, 30.0], "elements": "Si O O O O O O O O O Si O Si O O Si Si Si O O O O Si O O O O O Si O O Si O O O Si Si O O O O O O O O Si O Si O O Si Si Si O Si Si Si Si O O Si O O Si O O O Si O O Si O O O Hf Hf Hf O O Hf Hf O O O O Hf O O O Hf O O Hf O O O Hf O O Hf Hf Hf O Hf O O O O Hf O Hf O O O Hf Hf O O O O Hf O Hf O Hf O O O O Hf O O O O O O O Hf O O O O Hf Hf O O O O O O O O O O Nb Mo Nb Nb O O O Mo Nb O O O Nb O O O Nb O O", "tags": "10111111100010110000100100100100111111000100100010111111100011001100011121121111111122221112121212122121122122222111212221212212122211211121122211111111111111111111111111111", "positions_angstrom": [[6.237, 3.618, 11.353], [1.604, 3.578, 8.618], [9.174, 1.61, 9.448], [0.45, 2.844, 10.836], [9.427, 5.416, 16.642], [8.059, 9.739, 9.893], [7.1, 0.112, 12.237], [5.886, 4.523, 10.061], [5.446, 9.614, 10.503], [5.848, 6.997, 8.98], [1.526, 3.075, 7.084], [8.261, 9.441, 5.353], [7.964, 1.488, 12.219], [1.726, 1.472, 7.019], [0.53, 5.429, 10.209], [10.065, 6.753, 10.341], [8.939, 3.014, 6.0], [4.393, 4.19, 7.026], [9.164, 0.213, 7.476], [5.529, 4.785, 5.968], [3.731, 1.212, 10.349], [5.599, 0.946, 6.182], [9.341, 0.075, 5.859], [2.821, 0.158, 14.384], [7.541, 5.536, 7.538], [2.897, 3.779, 6.421], [6.417, 4.358, 15.113], [0.413, 10.182, 5.597], [8.28, 0.438, 8.797], [9.624, 6.886, 11.91], [4.138, 5.215, 8.259], [7.196, 8.347, 5.986], [2.714, 6.688, 12.96], [7.249, 8.056, 11.768], [0.751, 0.192, 10.135], [10.288, 1.406, 10.59], [1.347, 9.328, 9.469], [6.885, 4.581, 12.46], [1.435, 9.415, 7.837], [3.192, 10.084, 5.949], [8.231, 4.339, 5.296], [3.601, 7.856, 15.301], [5.116, 2.912, 7.722], [6.744, 0.899, 8.512], [8.642, 6.697, 9.527], [7.1, 5.345, 5.978], [7.702, 2.66, 7.023], [7.386, 6.855, 8.482], [2.871, 9.231, 10.029], [7.171, 6.848, 5.298], [1.315, 4.004, 10.128], [4.957, 5.771, 9.585], [3.456, 2.447, 11.425], [4.911, 2.924, 11.956], [4.144, 10.218, 9.768], [8.409, 7.486, 12.778], [6.937, 9.499, 11.072], [1.708, 10.411, 6.58], [7.702, 8.119, 7.515], [9.097, 1.572, 5.208], [6.534, 5.358, 13.813], [10.204, 0.759, 19.071], [4.488, 10.1, 8.178], [6.295, 1.896, 7.32], [0.452, 8.038, 9.876], [2.548, 2.039, 12.7], [5.653, 8.899, 6.003], [4.717, 10.113, 6.569], [10.487, 3.394, 6.51], [2.798, 3.826, 10.798], [4.215, 7.057, 12.446], [4.323, 6.49, 10.918], [4.666, 5.932, 24.792], [0.81, 6.032, 21.197], [5.782, 4.562, 17.19], [6.105, 9.435, 23.265], [7.28, 4.228, 20.541], [5.829, 2.519, 16.955], [1.892, 6.613, 18.526], [9.444, 0.966, 20.911], [1.899, 7.681, 20.348], [6.202, 8.556, 15.29], [5.876, 2.905, 21.122], [5.944, 5.736, 21.174], [2.224, 5.934, 24.741], [0.854, 2.434, 23.26], [9.917, 9.433, 24.792], [4.99, 0.684, 22.974], [1.604, 4.181, 17.025], [4.42, 1.055, 17.449], [8.534, 9.734, 20.813], [10.239, 7.684, 22.977], [5.198, 7.645, 20.489], [4.991, 7.683, 22.979], [1.491, 8.979, 18.584], [10.24, 4.184, 22.976], [7.04, 1.998, 15.343], [2.224, 2.434, 24.733], [8.636, 8.133, 16.844], [8.771, 4.182, 24.369], [6.108, 2.433, 23.27], [3.988, 4.053, 20.946], [9.917, 5.933, 24.792], [9.116, 7.908, 20.951], [3.463, 2.222, 21.038], [4.99, 4.182, 22.978], [2.266, 0.681, 22.778], [9.844, 7.43, 19.203], [0.856, 5.934, 23.266], [2.224, 9.437, 24.739], [3.518, 4.181, 24.366], [7.475, 2.436, 24.748], [7.518, 4.179, 22.785], [7.23, 7.519, 19.691], [0.037, 4.19, 20.54], [8.296, 6.656, 18.266], [7.518, 0.689, 22.785], [2.07, 4.164, 19.818], [7.517, 7.683, 22.784], [4.665, 9.433, 24.789], [3.518, 0.682, 24.364], [8.881, 5.466, 20.641], [6.105, 5.932, 23.268], [3.555, 6.362, 20.633], [3.519, 7.682, 24.367], [7.475, 9.437, 24.739], [0.545, 2.355, 21.236], [2.268, 4.185, 22.78], [0.543, 9.058, 21.174], [8.77, 7.683, 24.368], [9.919, 2.432, 24.789], [10.239, 0.683, 22.974], [2.68, 0.998, 18.566], [7.267, 4.727, 18.53], [4.666, 2.431, 24.792], [4.029, 5.753, 16.638], [7.961, 0.285, 15.868], [4.243, 0.382, 20.807], [7.475, 5.934, 24.741], [7.327, 2.464, 11.071], [3.392, 9.063, 20.557], [2.268, 7.683, 22.783], [0.855, 9.434, 23.264], [8.771, 0.683, 24.368], [7.854, 2.241, 13.612], [10.152, 3.704, 18.537], [8.698, 2.837, 16.372], [4.495, 4.302, 18.823], [5.499, 0.756, 14.667], [1.13, 6.228, 15.215], [5.226, 0.703, 19.169], [7.739, 6.466, 13.878], [5.117, 6.149, 13.533], [4.685, 7.837, 18.515], [2.754, 6.032, 14.756], [10.123, 3.837, 16.755], [4.334, 9.756, 14.489], [2.252, 2.398, 14.614], [8.645, 2.746, 20.574], [8.915, 8.691, 13.762], [3.225, 2.098, 16.129], [1.133, 0.115, 18.165], [4.942, 7.697, 16.732], [2.966, 4.128, 14.4], [5.764, 9.459, 21.249], [0.814, 0.232, 16.497], [8.014, 9.016, 15.413], [4.49, 8.626, 12.86], [6.473, 6.543, 16.936], [9.501, 1.06, 11.957], [2.661, 5.037, 18.247], [0.54, 2.927, 15.159], [4.469, 9.742, 16.618]]}, "structure_after_r2SCAN": {"cell_angstrom": [10.5, 10.5, 30.0], "elements": "Si O O O O O O O O O Si O Si O O Si Si Si O O O O Si O O O O O Si O O Si O O O Si Si O O O O O O O O Si O Si O O Si Si Si O Si Si Si Si O O Si O O Si O O O Si O O Si O O O Hf Hf Hf O O Hf Hf O O O O Hf O O O Hf O O Hf O O O Hf O O Hf Hf Hf O Hf O O O O Hf O Hf O O O Hf Hf O O O O Hf O Hf O Hf O O O O Hf O O O O O O O Hf O O O O Hf Hf O O O O O O O O O O Nb Mo Nb Nb O O O Mo Nb O O O Nb O O O Nb O O", "tags": "10111111100010110000100100100100111111000100100010111111100011001100011121121111111122221112121212122121122122222111212221212212122211211121122211111111111111111111111111111", "positions_angstrom": [[6.222, 3.576, 11.323], [1.604, 3.578, 8.618], [9.169, 1.609, 9.45], [0.436, 2.826, 10.835], [9.246, 5.224, 16.609], [8.053, 9.723, 9.876], [7.096, 0.052, 12.216], [5.892, 4.498, 10.035], [5.426, 9.581, 10.5], [5.848, 6.997, 8.98], [1.526, 3.075, 7.084], [8.261, 9.441, 5.353], [7.93, 1.443, 12.208], [1.726, 1.472, 7.019], [0.512, 5.407, 10.216], [10.053, 6.734, 10.347], [8.939, 3.014, 6.0], [4.393, 4.19, 7.026], [9.164, 0.213, 7.476], [5.529, 4.785, 5.968], [3.737, 1.204, 10.301], [5.599, 0.946, 6.182], [9.341, 0.075, 5.859], [2.611, 0.02, 14.305], [7.541, 5.536, 7.538], [2.897, 3.779, 6.421], [6.277, 4.258, 15.043], [0.413, 10.182, 5.597], [8.28, 0.438, 8.797], [9.585, 6.849, 11.91], [4.138, 5.215, 8.259], [7.196, 8.347, 5.986], [2.605, 6.536, 12.872], [7.212, 8.0, 11.724], [0.72, 0.165, 10.133], [10.274, 1.389, 10.596], [1.336, 9.311, 9.469], [6.884, 4.539, 12.421], [1.435, 9.415, 7.837], [3.192, 10.084, 5.949], [8.231, 4.339, 5.296], [3.407, 7.709, 15.208], [5.116, 2.912, 7.722], [6.744, 0.899, 8.512], [8.641, 6.691, 9.519], [7.1, 5.345, 5.978], [7.702, 2.66, 7.023], [7.386, 6.855, 8.482], [2.859, 9.223, 10.028], [7.171, 6.848, 5.298], [1.302, 3.986, 10.132], [4.965, 5.751, 9.569], [3.443, 2.408, 11.399], [4.891, 2.901, 11.94], [4.137, 10.2, 9.76], [8.346, 7.43, 12.764], [6.924, 9.455, 11.045], [1.708, 10.411, 6.58], [7.702, 8.119, 7.515], [9.097, 1.572, 5.208], [6.458, 5.28, 13.772], [9.942, 0.514, 18.932], [4.488, 10.1, 8.178], [6.295, 1.896, 7.32], [0.449, 8.015, 9.882], [2.52, 1.921, 12.626], [5.653, 8.899, 6.003], [4.717, 10.113, 6.569], [10.487, 3.394, 6.51], [2.78, 3.796, 10.8], [4.113, 6.937, 12.414], [4.276, 6.432, 10.877], [4.389, 5.681, 24.677], [0.539, 5.806, 21.084], [5.538, 4.387, 17.078], [5.827, 9.184, 23.15], [7.026, 3.959, 20.415], [5.604, 2.348, 16.844], [1.597, 6.43, 18.406], [9.198, 0.706, 20.779], [1.612, 7.469, 20.223], [6.016, 8.413, 15.258], [5.613, 2.651, 21.014], [5.666, 5.472, 21.059], [1.947, 5.683, 24.625], [0.577, 2.183, 23.145], [9.639, 9.183, 24.676], [4.713, 0.434, 22.859], [1.392, 4.067, 16.915], [4.192, 0.892, 17.359], [8.265, 9.493, 20.722], [9.962, 7.433, 22.862], [4.951, 7.399, 20.382], [4.714, 7.432, 22.863], [1.241, 8.79, 18.474], [9.963, 3.934, 22.861], [6.861, 1.826, 15.281], [1.947, 2.183, 24.618], [8.382, 7.942, 16.814], [8.493, 3.932, 24.254], [5.83, 2.183, 23.155], [3.728, 3.804, 20.83], [9.639, 5.682, 24.676], [8.836, 7.666, 20.858], [3.199, 1.978, 20.917], [4.713, 3.932, 22.862], [1.988, 0.431, 22.663], [9.596, 7.209, 19.123], [0.578, 5.684, 23.15], [1.947, 9.187, 24.623], [3.241, 3.93, 24.251], [7.198, 2.186, 24.632], [7.241, 3.928, 22.67], [6.981, 7.262, 19.615], [-0.2, 3.94, 20.427], [8.064, 6.416, 18.178], [7.24, 0.438, 22.67], [1.812, 3.947, 19.692], [7.24, 7.433, 22.669], [4.388, 9.182, 24.674], [3.241, 0.431, 24.248], [8.625, 5.197, 20.49], [5.827, 5.682, 23.152], [3.285, 6.121, 20.436], [3.242, 7.431, 24.252], [7.198, 9.186, 24.623], [0.288, 2.106, 21.121], [1.991, 3.934, 22.664], [0.274, 8.834, 21.074], [8.492, 7.432, 24.252], [9.641, 2.181, 24.674], [9.962, 0.432, 22.858], [2.414, 0.818, 18.406], [7.019, 4.501, 18.411], [4.388, 2.18, 24.677], [3.786, 5.593, 16.54], [7.728, 0.124, 15.876], [3.987, 0.141, 20.702], [7.198, 5.684, 24.625], [7.297, 2.406, 11.046], [3.127, 8.828, 20.446], [1.99, 7.432, 22.668], [0.578, 9.183, 23.149], [8.493, 0.432, 24.253], [7.751, 2.172, 13.604], [9.976, 3.408, 18.437], [8.49, 2.667, 16.298], [4.261, 4.08, 18.713], [5.316, 0.594, 14.569], [0.896, 6.154, 15.069], [4.974, 0.49, 19.068], [7.645, 6.418, 13.864], [5.032, 6.041, 13.479], [4.451, 7.661, 18.414], [2.525, 5.893, 14.677], [9.939, 3.635, 16.669], [4.129, 9.623, 14.416], [2.057, 2.236, 14.524], [8.389, 2.487, 20.454], [8.809, 8.637, 13.759], [3.014, 1.977, 16.039], [0.877, -0.088, 18.012], [4.726, 7.54, 16.635], [2.704, 3.994, 14.326], [5.5, 9.212, 21.131], [0.553, -0.005, 16.342], [7.828, 8.867, 15.385], [4.348, 8.511, 12.806], [6.234, 6.362, 16.866], [9.482, 1.055, 11.963], [2.441, 4.887, 18.172], [0.329, 2.732, 15.08], [4.233, 9.591, 16.529]]}, "run_times": ["melt and quench of 2 cells with the learned potential PET-MAD, 64 runs (173 atoms): 2,499 to 8,274 s each on 4 vCPUs (AMD EPYC, Intel Xeon).", "r²SCAN relaxation, 127 runs (173 atoms): 129 to 1,338 s each on 16 vCPUs (AMD EPYC, Intel Xeon).", "HSE06 single point, 4 runs (173 atoms): 445 to 1,099 s each on 16 vCPUs (AMD EPYC, Intel Xeon)."]}